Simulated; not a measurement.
{"material": "amorphous Al₀.₈Dy₀.₂O₁.₅ on Ge", "family": "amorphous insulators on silicon, germanium and other cubic channels", "design": {"channel": "Ge", "host": "Al", "guest": "Dy", "share": 0.2, "nitrogen": 0}, "what": "one cell of amorphous Al₀.₈Dy₀.₂O₁.₅", "formula": "Al37Dy9O69", "method": "Quenched from the melt with the learned potential PET-MAD, which also gave the vibrations, and relaxed with its cell in r²SCAN (our DFT code). The gap with vibrations is from one snapshot, so its difference from the gap at rest is noisy. A gap is at Γ. It passes over one filled level for every 20 anions, and up to as many empty ones that are spread over fewer than ten atoms. Our DFT code is version 0.2.0, and VASP is version 6.6.1, in our patched build r10. PET-MAD gives forces in two ways, as the gradient of its energy and by a quicker direct prediction, which needn't agree with it. This cell was quenched with the gradient, and the glasses in the method's own check against measurements with the direct forces. The optical permittivity is from r²SCAN in VASP.", "check_against_measurements": {"summary": "This method failed its check, against internal photoemission from one group on 12 channels and photoemission from seven groups on silicon. Between channels, a change in the insulator's conduction edge over the channel's valence edge was 0.68 eV off (root mean square), where 0.5 was allowed and predicting no change gives 0.70. A change of insulator was 0.69 eV off for electrons, against 0.64, and 0.87 for holes, against 0.92. Without silica, both were about twice as far off as predicting no change. Against internal photoemission, the conduction edges of insulators other than silica lay 0.5 eV too low on silicon, on average, and 0.5 eV too high on germanium. Barriers for holes were 0.7 eV too high on average, and Al₂O₃'s and HfO₂'s on silicon 0.9 to 2.3 eV too high. Nine of the alloy channels weren't compared, SiGe among them. The channel's gap, which the barrier for electrons subtracts, is unchecked, as are the density, the permittivity and the bonds.", "properties": {}}, "known_limit": "Where our DFT code holds a lanthanide's 4f shell in the core, it uses pslibrary's PAW files with an added f projector. That projector was set by agreement with VASP, so a repeat in VASP isn't wholly independent.", "caveats": ["The learned potential treated Dy as Y. DFT has Dy with its 4f shell in the core, so the edges leave out any 4f levels.", "By our own rule, a cell is partly crystallised if its cations' strongest Bragg peak is over half a perfect crystal's. Glassy ones have 0.15 to 0.4 of it, and some lie between.", "The hybrid's gaps of these glasses can miss those of real films by about 2 eV either way. Silica's is 9.9 eV against a measured 8.9 (Afanas'ev and Stesmans, 2000)."], "quench_ps": 13.8, "partly_crystallised": false, "density_g_cm3": 4.007, "optical_permittivity_zz": 2.784, "gap_ev": {"r2scan": 4.413, "hse06": 5.488, "dielectric_dependent_pbe0": 7.298, "dielectric_dependent_pbe0_with_vibrations": 6.999}, "cations": {"Al": {"anions_around": 4.27, "median_bond_angstrom": 1.781}, "Dy": {"anions_around": 6.667, "median_bond_angstrom": 2.346}}, "largest_force_left_ev_angstrom": 0.031, "structure_from_learned_potential": {"lattice_angstrom": [[11.359, 0.0, 0.0], [0.0, 11.359, 0.0], [0.0, 0.0, 11.359]], "sites_fractional": [["O", 0.8784, 0.68, 0.0712], ["Al", 0.0694, 0.4913, 0.9744], ["Al", 0.6884, 0.2266, 0.5847], ["O", 0.1885, 0.1775, 0.3526], ["O", 0.9501, 0.9067, 0.5241], ["O", 0.9012, 0.8482, 0.8927], ["O", 0.8529, 0.2338, 0.1311], ["Al", 0.9585, 0.954, 0.9948], ["O", 0.1941, 0.4255, 0.2986], ["O", 0.2714, 0.7924, 0.4776], ["O", 0.6661, 0.1071, 0.4972], ["O", 0.199, 0.1367, 0.6786], ["O", 0.8499, 0.9471, 0.1075], ["O", 0.0538, 0.3561, 0.7308], ["O", 0.3087, 0.9883, 0.2252], ["Al", 0.202, 0.5898, 0.2128], ["Dy", 0.4991, 0.5708, 0.2645], ["O", 0.4488, 0.1668, 0.3931], ["O", 0.5402, 0.6101, 0.0733], ["Dy", 0.3867, 0.5346, 0.6842], ["Al", 0.9716, 0.0269, 0.4386], ["Al", 0.1751, 0.4355, 0.4579], ["Al", 0.5401, 0.2522, 0.0601], ["Dy", 0.5879, 0.8079, 0.623], ["Al", 0.5526, 0.2789, 0.3728], ["O", 0.4629, 0.876, 0.1], ["Al", 0.4629, 0.9986, 0.1963], ["Al", 0.962, 0.9237, 0.2229], ["Al", 0.5369, 0.4825, 0.9733], ["O", 0.4144, 0.7317, 0.6599], ["O", 0.8536, 0.4817, 0.7178], ["O", 0.4279, 0.5506, 0.8801], ["O", 0.2144, 0.015, 0.9312], ["O", 0.5586, 0.9605, 0.3164], ["O", 0.8299, 0.2713, 0.8572], ["Al", 0.6748, 0.2877, 0.8518], ["O", 0.6722, 0.2332, 0.2834], ["O", 0.6552, 0.7621, 0.2108], ["O", 0.7167, 0.8116, 0.4693], ["Al", 0.8459, 0.8007, 0.5621], ["O", 0.2214, 0.314, 0.5473], ["Al", 0.3551, 0.6611, 0.4527], ["O", 0.0072, 0.5931, 0.8758], ["O", 0.636, 0.4389, 0.8448], ["Al", 0.5668, 0.7658, 0.0738], ["O", 0.6581, 0.5202, 0.3636], ["O", 0.8391, 0.2726, 0.6026], ["O", 0.2477, 0.0206, 0.485], ["Al", 0.5645, 0.0806, 0.8155], ["Al", 0.296, 0.6218, 0.9349], ["Al", 0.8128, 0.171, 0.2686], ["Al", 0.2734, 0.0479, 0.7868], ["O", 0.6089, 0.3424, 0.5105], ["O", 0.0771, 0.538, 0.1218], ["O", 0.6289, 0.5795, 0.6375], ["Al", 0.9624, 0.6382, 0.2023], ["O", 0.0235, 0.1551, 0.5062], ["Al", 0.3017, 0.7721, 0.7581], ["Al", 0.9015, 0.3381, 0.7332], ["O", 0.4174, 0.0864, 0.8008], ["O", 0.9547, 0.6861, 0.5694], ["Dy", 0.0465, 0.5556, 0.6738], ["Dy", 0.2618, 0.8668, 0.0616], ["O", 0.8991, 0.5032, 0.2428], ["O", 0.2626, 0.6668, 0.0852], ["Al", 0.7895, 0.8007, 0.1298], ["Al", 0.9083, 0.2369, 0.9882], ["O", 0.0769, 0.9484, 0.3375], ["O", 0.6353, 0.2018, 0.7273], ["O", 0.1703, 0.2215, 0.1187], ["O", 0.7581, 0.6647, 0.8505], ["O", 0.6325, 0.3827, 0.068], ["Al", 0.8961, 0.6879, 0.9194], ["O", 0.4751, 0.9502, 0.5482], ["Al", 0.6163, 0.8149, 0.3518], ["O", 0.2198, 0.4794, 0.9482], ["Al", 0.2122, 0.0255, 0.3344], ["O", 0.0673, 0.9103, 0.0995], ["O", 0.9929, 0.1068, 0.9636], ["Dy", 0.0316, 0.3544, 0.2049], ["O", 0.8919, 0.2836, 0.3453], ["O", 0.2089, 0.2434, 0.8806], ["O", 0.5009, 0.7282, 0.4061], ["Dy", 0.3202, 0.2568, 0.241], ["O", 0.2156, 0.5704, 0.5287], ["Al", 0.1955, 0.287, 0.7166], ["O", 0.3229, 0.3713, 0.7504], ["O", 0.0238, 0.4255, 0.4968], ["Al", 0.5981, 0.5024, 0.5048], ["O", 0.4685, 0.1456, 0.144], ["Al", 0.1497, 0.1474, 0.9854], ["O", 0.0922, 0.6722, 0.2877], ["O", 0.4293, 0.3499, 0.0009], ["O", 0.3318, 0.7773, 0.9062], ["O", 0.6897, 0.8176, 0.9986], ["O", 0.8811, 0.0411, 0.3134], ["Al", 0.5356, 0.0489, 0.4459], ["Al", 0.3258, 0.9115, 0.5585], ["Al", 0.1867, 0.1635, 0.5186], ["Al", 0.9468, 0.2933, 0.4882], ["O", 0.7685, 0.816, 0.6913], ["Al", 0.721, 0.5462, 0.7589], ["O", 0.3237, 0.6187, 0.3054], ["O", 0.4755, 0.3762, 0.2774], ["Dy", 0.0834, 0.7662, 0.4469], ["O", 0.4445, 0.5303, 0.4966], ["O", 0.998, 0.3593, 0.003], ["O", 0.6096, 0.1781, 0.9414], ["Dy", 0.7423, 0.4124, 0.2289], ["Al", 0.7399, 0.838, 0.8458], ["O", 0.226, 0.6351, 0.7682], ["O", 0.2643, 0.9104, 0.7032], ["Al", 0.3089, 0.3612, 0.9045], ["O", 0.8979, 0.7842, 0.258], ["O", 0.6257, 0.9397, 0.8011]]}, "structure_after_r2scan": {"lattice_angstrom": [[11.503, 0.129, -0.177], [0.129, 11.18, -0.112], [-0.177, -0.112, 11.492]], "sites_fractional": [["O", 0.8817, 0.6788, 0.0668], ["Al", 0.0717, 0.4897, 0.9755], ["Al", 0.6829, 0.2238, 0.5894], ["O", 0.1873, 0.1594, 0.3635], ["O", 0.9506, 0.8959, 0.5165], ["O", 0.9052, 0.8502, 0.8948], ["O", 0.8537, 0.236, 0.1294], ["Al", 0.967, 0.9572, 0.996], ["O", 0.1808, 0.4007, 0.3221], ["O", 0.2815, 0.7743, 0.4715], ["O", 0.6636, 0.0983, 0.5068], ["O", 0.1923, 0.1339, 0.6848], ["O", 0.8604, 0.9516, 0.1038], ["O", 0.0449, 0.349, 0.7377], ["O", 0.3172, 0.9866, 0.2357], ["Al", 0.1996, 0.6146, 0.1948], ["Dy", 0.5037, 0.5496, 0.234], ["O", 0.4533, 0.1589, 0.3924], ["O", 0.5334, 0.6247, 0.0572], ["Dy", 0.3528, 0.5475, 0.6673], ["Al", 0.9773, 0.0163, 0.4355], ["Al", 0.153, 0.4243, 0.4705], ["Al", 0.5354, 0.2616, 0.0683], ["Dy", 0.5958, 0.807, 0.631], ["Al", 0.5551, 0.2711, 0.3687], ["O", 0.4706, 0.8899, 0.0991], ["Al", 0.4681, 0.0062, 0.2035], ["Al", 0.9734, 0.921, 0.2204], ["Al", 0.5323, 0.4906, 0.9666], ["O", 0.4157, 0.7477, 0.6658], ["O", 0.8443, 0.4745, 0.7207], ["O", 0.4157, 0.5453, 0.8707], ["O", 0.219, 0.0239, 0.9303], ["O", 0.5657, 0.9577, 0.3183], ["O", 0.8279, 0.2694, 0.8603], ["Al", 0.6749, 0.2909, 0.8555], ["O", 0.6762, 0.2275, 0.2832], ["O", 0.6678, 0.7675, 0.1998], ["O", 0.7099, 0.8001, 0.4703], ["Al", 0.8439, 0.7989, 0.5587], ["O", 0.2085, 0.305, 0.5549], ["Al", 0.375, 0.6648, 0.4132], ["O", 0.0055, 0.5893, 0.8758], ["O", 0.6397, 0.4462, 0.8546], ["Al", 0.5725, 0.7777, 0.067], ["O", 0.6493, 0.5151, 0.3625], ["O", 0.8336, 0.2627, 0.6048], ["O", 0.2515, 0.0041, 0.4967], ["Al", 0.5634, 0.087, 0.8195], ["Al", 0.2932, 0.6321, 0.9302], ["Al", 0.8169, 0.1668, 0.2617], ["Al", 0.2755, 0.0525, 0.789], ["O", 0.6054, 0.3402, 0.5088], ["O", 0.0816, 0.5374, 0.1237], ["O", 0.6303, 0.5833, 0.6339], ["Al", 0.9638, 0.6409, 0.2012], ["O", 0.0205, 0.1458, 0.509], ["Al", 0.313, 0.7847, 0.7712], ["Al", 0.896, 0.3292, 0.7357], ["O", 0.4181, 0.0902, 0.8013], ["O", 0.9466, 0.6781, 0.5659], ["Dy", 0.0289, 0.5484, 0.6763], ["Dy", 0.2727, 0.8849, 0.0596], ["O", 0.9053, 0.5072, 0.2452], ["O", 0.2485, 0.689, 0.0731], ["Al", 0.7953, 0.8067, 0.1227], ["Al", 0.91, 0.2384, 0.9899], ["O", 0.0838, 0.9346, 0.3422], ["O", 0.6314, 0.2064, 0.7313], ["O", 0.1729, 0.2236, 0.1229], ["O", 0.7601, 0.6722, 0.8429], ["O", 0.6177, 0.4023, 0.0932], ["Al", 0.8969, 0.6883, 0.9178], ["O", 0.4787, 0.9365, 0.5426], ["Al", 0.6235, 0.808, 0.341], ["O", 0.2196, 0.4895, 0.9496], ["Al", 0.2197, 0.0075, 0.3458], ["O", 0.0764, 0.9136, 0.101], ["O", 0.9994, 0.1101, 0.9632], ["Dy", 0.0342, 0.3539, 0.2086], ["O", 0.8904, 0.282, 0.3448], ["O", 0.2161, 0.2542, 0.8826], ["O", 0.5028, 0.7193, 0.3573], ["Dy", 0.3106, 0.2495, 0.2597], ["O", 0.1837, 0.5605, 0.5485], ["Al", 0.1882, 0.2873, 0.7193], ["O", 0.3089, 0.3814, 0.7427], ["O", 0.0052, 0.4176, 0.5093], ["Al", 0.5903, 0.503, 0.5026], ["O", 0.4663, 0.1516, 0.1457], ["Al", 0.1538, 0.1606, 0.9834], ["O", 0.0956, 0.6786, 0.2873], ["O", 0.4342, 0.3584, 0.9926], ["O", 0.3525, 0.7848, 0.9146], ["O", 0.6942, 0.826, 0.9936], ["O", 0.8912, 0.0388, 0.309], ["Al", 0.5375, 0.0396, 0.4498], ["Al", 0.3356, 0.8903, 0.568], ["Al", 0.1824, 0.1508, 0.5258], ["Al", 0.9372, 0.2822, 0.4917], ["O", 0.7774, 0.8289, 0.6892], ["Al", 0.7168, 0.5475, 0.759], ["O", 0.325, 0.597, 0.2813], ["O", 0.4667, 0.3667, 0.2817], ["Dy", 0.0877, 0.7497, 0.4591], ["O", 0.4391, 0.5447, 0.4952], ["O", 0.0014, 0.3583, 0.0052], ["O", 0.6094, 0.1891, 0.9473], ["Dy", 0.7524, 0.4119, 0.2416], ["Al", 0.7465, 0.846, 0.8438], ["O", 0.2247, 0.6569, 0.7766], ["O", 0.2656, 0.9142, 0.7061], ["Al", 0.3148, 0.3783, 0.8955], ["O", 0.901, 0.7865, 0.2515], ["O", 0.6273, 0.9443, 0.7995]]}, "run_times": ["r²SCAN and HSE06 on the channel's crystal in our DFT code (8 atoms): 44 s on 16 vCPUs (Intel Xeon).", "melt and quench of the insulator on the channel with PET-MAD, 10 runs (244 atoms): 864 to 1,401 s each on 16 vCPUs (AMD EPYC).", "r²SCAN relaxation of the stack in our DFT code, 10 runs (244 atoms): 256 to 697 s each on 16 vCPUs (AMD EPYC, Intel Xeon).", "melt, quench and vibrations of the glass with PET-MAD, on its energy's gradient, 6 runs (115 atoms): 3,983 to 4,101 s each on 4 vCPUs (AMD EPYC).", "r²SCAN relaxation of the glass in our DFT code, 6 runs (115 atoms): 103 to 271 s each on 16 vCPUs (AMD EPYC, Intel Xeon).", "levels of the glass in our DFT code, once with HSE06 and twice with dielectric-dependent PBE0, 6 runs (115 atoms): 166 to 311 s each on 16 vCPUs (AMD EPYC, Intel Xeon)."]}